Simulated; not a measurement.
{"conductor": "Os (hcp)", "space_group": "P6_3/mmc (194)", "shape": "a free-standing wire along [10-10]", "atoms_in_the_bare_cut's_repeat": "Os20", "nominal_diameter_nm_at_r²SCAN's_lattice": 0.87, "series": ["The wires of Os (hcp) along [10-10]", "Conductors' bare wires of about 0.8 nm in diameter"], "about": "The ballistic conductance counts the channels that are open along the current, with the atoms at rest. It's the most that this perfect periodic structure could pass, with ideal contacts, and isn't a resistivity: a real line conducts far less once it's longer than a mean free path, and roughness can scatter its surface's states most.", "method": "Plane-wave PAW DFT in VASP, in r²SCAN, PBEsol, RPBE and PBEsol+SOC, at 450 eV, with the datasets Os, about 11 Å of vacuum and no dipole correction. The structure is r²SCAN's, and in PBEsol and RPBE it's scaled evenly to that method's own bulk volume, without being relaxed again. PBEsol+SOC adds spin–orbit coupling to PBEsol's converged potential, without further self-consistency. The self-consistent run, which gives the work function, has a Gaussian smearing of 0.06 eV, and k-points that span 60 Å or more. In its fixed potential we took the bands and their slopes at 42 k-points in r²SCAN, on a mesh that is 3 times as fine near the Fermi level. Our own script then continued each level linearly across its cell of that mesh, found the chemical potential at 300 K, and averaged the number of open channels over the electrons' energies. The bulk's values are calculated likewise, along the same direction. The nominal diameter and cross-section are those of a cylinder that holds the conductor's atoms at the bulk's mean volume for an atom. The excess energy is at 0 K, over as much of the bulk crystal as its atoms make. 1 fΩ m² is 10⁻¹⁵ Ω m², and one quantum is 77.5 µS.", "structure_found_by": "Of the round cuts of about this diameter through the crystal, we took the one that breaks the fewest bonds for its girth, by a count of bonds and not by DFT. It keeps r²SCAN's bulk lattice along its axis, in the shortest repeat. PBEsol relaxed all its atoms, both as cut and from a shaken start with no symmetry. The shaken one ended no lower, to within 7 meV, so r²SCAN then relaxed the other. Longer repeats and other packings weren't searched, so it needn't be the lowest form, and a real wire might reconstruct or break up. r²SCAN's relaxation has 0.1 eV of smearing, and k-points that span 40 Å or more. With those it also tried a start with parallel moments and one with mixed signs. The cell is 0.086 eV lower with moments, so it was relaxed again with them, and the other methods start from those. Each method's final run also started from larger moments, whose state is taken, with no further relaxation, if it's over 3 meV lower. r²SCAN was also searched again with its final run's settings, from parallel and mixed moments, and the lowest settled state is taken if it's over 3 meV lower, in that method alone and with no further relaxation. Another magnetic order may be lower still.", "tests": "Our sums gave free electrons' exact conductance within 1% in one, two and three dimensions, but they can miscount at a node or a small gap, usually upwards, unless the mesh there is very fine. Several metals' bulk conductances are within about 1% of those that a second code, our DFT code, gave by another method, and CoSi's and CuAl2's within 3%. A finer mesh moved most tested bulks' by at most about 1%. In six wires, of Cu, Ru, Mo, NiAl, CoSi and NbAs, a cutoff of 600 eV, 5 Å more vacuum or denser k-points in the self-consistent run moved r²SCAN's conductance by at most 1.3%, its excess energy by 0.2% and its work function by 0.09 eV (2%). Two other settings matter more. ", "lab_check": "The conductance hasn't been checked against measurements. The work functions missed our check, on 24 clean faces of ten elements, in films of 1.5 nm or more, against Derry, Kern and Worth's recommended values (as arXiv:1902.07811 quotes them). On average r²SCAN's were 0.28 eV (5.9%) off, PBEsol's 0.20 eV (4.2%) and RPBE's 0.41 eV (8.7%), mostly too low, where our mark was 5%. Their changes between faces were 38 to 43% off, against a mark of 35%, though about 89% had the right sign.", "doubts": ["Some of these results are doubtful; see the notes after them."], "results": {"r²SCAN": {"ballistic_conductance_along": {"[10-10]": {"in_quanta_of_2e2_over_h": 5.24, "per_area_of_the_cross_section_per_fOhm_m2": 0.686, "the_bulk's_per_fOhm_m2": 1.12, "over_the_bulk's": 0.61, "quanta_with_the_chemical_potential_shifted_by_eV": {"-0.2": 5.11, "-0.1": 4.93, "+0.1": 4.55, "+0.2": 5.15}, "percent_in_the_up_spin": 50, "conductivity_over_the_bulk's_if_all_states_had_one_lifetime": 0.211}}, "density_of_states_at_the_chemical_potential_per_eV_and_atom_of_the_conductor": 0.921, "the_bulk's_density_of_states": 0.577, "work_function_eV": 4.71, "excess_energy_eV_per_atom": 1.651, "excess_energy_per_nominal_surface_J_m2": 4.09, "moments_in_the_atoms'_spheres_muB": {"least": -0.55, "most": 0.55, "sum": 0.0}}, "PBEsol": {"lengths_scaled_by": 0.9967, "ballistic_conductance_along": {"[10-10]": {"in_quanta_of_2e2_over_h": 5.87, "per_area_of_the_cross_section_per_fOhm_m2": 0.773, "the_bulk's_per_fOhm_m2": 1.14, "over_the_bulk's": 0.68, "quanta_with_the_chemical_potential_shifted_by_eV": {"-0.2": 6.74, "-0.1": 6.28, "+0.1": 5.7, "+0.2": 7.45}, "conductivity_over_the_bulk's_if_all_states_had_one_lifetime": 0.181}}, "density_of_states_at_the_chemical_potential_per_eV_and_atom_of_the_conductor": 1.57, "the_bulk's_density_of_states": 0.59, "work_function_eV": 4.8, "excess_energy_eV_per_atom": 1.731, "excess_energy_per_nominal_surface_J_m2": 4.31, "moments_in_the_atoms'_spheres_muB": "none"}, "RPBE": {"lengths_scaled_by": 1.0085, "ballistic_conductance_along": {"[10-10]": {"in_quanta_of_2e2_over_h": 5.79, "per_area_of_the_cross_section_per_fOhm_m2": 0.746, "the_bulk's_per_fOhm_m2": 1.12, "over_the_bulk's": 0.667, "quanta_with_the_chemical_potential_shifted_by_eV": {"-0.2": 6.21, "-0.1": 6.25, "+0.1": 5.78, "+0.2": 7.45}, "conductivity_over_the_bulk's_if_all_states_had_one_lifetime": 0.177}}, "density_of_states_at_the_chemical_potential_per_eV_and_atom_of_the_conductor": 1.66, "the_bulk's_density_of_states": 0.629, "work_function_eV": 4.58, "excess_energy_eV_per_atom": 1.46, "excess_energy_per_nominal_surface_J_m2": 3.55, "moments_in_the_atoms'_spheres_muB": "none"}, "PBEsol+SOC": {"lengths_scaled_by": 0.9967, "ballistic_conductance_along": {"[10-10]": {"in_quanta_of_2e2_over_h": 4.67, "per_area_of_the_cross_section_per_fOhm_m2": 0.615, "the_bulk's_per_fOhm_m2": 1.09, "over_the_bulk's": 0.564, "quanta_with_the_chemical_potential_shifted_by_eV": {"-0.2": 3.3, "-0.1": 4.56, "+0.1": 4.99, "+0.2": 4.94}, "conductivity_over_the_bulk's_if_all_states_had_one_lifetime": 0.111}}, "density_of_states_at_the_chemical_potential_per_eV_and_atom_of_the_conductor": 1.35, "the_bulk's_density_of_states": 0.603}}, "agreement_on_the_conductance_per_area": {"[10-10]": {"range_across_methods_as_percent_of_their_mean": 22, "it_is": "below the bulk's in every method"}}, "inside_the_wire": {"about": "In r²SCAN. The shares of the conductance along [10-10] weigh each state by its projections on the atoms' spheres, which favour d orbitals.", "a_bond_joins_atoms_of_the_ideal_cut_within_A": 3.21, "percent_of_the_bulk's_bonds_lost": 30, "mean_change_in_a_bond's_length_percent": -2.3, "widest_distance_across_between_nuclei_A": 7.3, "percent_of_atoms_that_lost_a_bond": 80, "percent_of_the_conductance_on_those": 85}, "structure_in_r²SCAN": {"repeat_A": [[4.7467, 0.0, 0.0]], "currents'_directions": {"[10-10]": [1.0, 0.0, 0.0]}, "atoms_A": [["Os", 3.182, 3.987, 7.048], ["Os", 1.565, 3.987, 9.147], ["Os", 0.809, 5.363, 7.048], ["Os", 3.938, 5.363, 9.147], ["Os", 0.777, 2.553, 6.996], ["Os", 3.969, 2.553, 9.199], ["Os", 3.151, 6.797, 6.996], ["Os", 1.596, 6.797, 9.199], ["Os", 3.169, 1.432, 7.118], ["Os", 1.577, 1.432, 9.077], ["Os", 1.618, 3.908, 4.978], ["Os", 3.129, 3.908, 11.217], ["Os", 3.991, 5.442, 4.978], ["Os", 0.756, 5.442, 11.217], ["Os", 4.032, 2.883, 4.935], ["Os", 0.714, 2.883, 11.26], ["Os", 0.796, 7.918, 7.118], ["Os", 3.951, 7.918, 9.077], ["Os", 1.659, 6.467, 4.935], ["Os", 3.088, 6.467, 11.26]], "their_moments_muB": [0.01, 0.01, -0.01, -0.01, -0.03, -0.03, 0.03, 0.03, 0.54, 0.54, 0.02, 0.02, -0.02, -0.02, -0.5, -0.5, -0.54, -0.54, 0.5, 0.5]}, "notes_on_the_results": {"doubts": ["It has moments in r²SCAN, unlike the bulk in these runs. r²SCAN tends to overestimate a metal's moments, so they may be too large or spurious.", "The methods differ by over half on the largest moment, which is part of their spread."]}, "run_times": ["r²SCAN relaxation of a bulk crystal, in VASP, 2 runs (2 atoms): 18 to 80 s each on 16 vCPUs (AMD EPYC, Intel Xeon).", "r²SCAN bands of a bulk crystal, in VASP (2 atoms): 145 s on 16 vCPUs (AMD EPYC).", "PBEsol relaxation of a bulk crystal, in VASP, 2 runs (2 atoms): 9 to 31 s each on 16 vCPUs (AMD EPYC, Intel Xeon).", "PBEsol bands of a bulk crystal, in VASP (2 atoms): 44 s on 16 vCPUs (Intel Xeon).", "RPBE relaxation of a bulk crystal, in VASP, 2 runs (2 atoms): 13 to 30 s each on 16 vCPUs (AMD EPYC, Intel Xeon).", "RPBE bands of a bulk crystal, in VASP (2 atoms): 77 s on 16 vCPUs (AMD EPYC).", "PBEsol bands with spin–orbit coupling of a bulk crystal, in VASP (2 atoms): 180 s on 16 vCPUs (Intel Xeon).", "PBEsol relaxation of a wire, in VASP, 2 runs (20 atoms): 310 to 414 s each on 32 vCPUs (AMD EPYC, Intel Xeon).", "r²SCAN relaxation of a wire, in VASP, 2 runs (20 atoms): 380 to 898 s each on 32 vCPUs (AMD EPYC).", "r²SCAN single point of a wire, in VASP, 5 runs (20 atoms): 332 to 859 s each on 32 vCPUs (AMD EPYC, Intel Xeon).", "r²SCAN bands of a wire, in VASP (20 atoms): 2,242 s on 32 vCPUs (AMD EPYC).", "r²SCAN single point of a bulk crystal, in VASP (2 atoms): 87 s on 16 vCPUs (AMD EPYC).", "PBEsol bands of a wire, in VASP (20 atoms): 1,512 s on 32 vCPUs (Intel Xeon).", "PBEsol single point of a wire, in VASP (20 atoms): 239 s on 32 vCPUs (AMD EPYC).", "PBEsol single point of a bulk crystal, in VASP (2 atoms): 47 s on 16 vCPUs (Intel Xeon).", "RPBE bands of a wire, in VASP (20 atoms): 1,086 s on 32 vCPUs (AMD EPYC).", "RPBE single point of a wire, in VASP (20 atoms): 397 s on 32 vCPUs (AMD EPYC).", "RPBE single point of a bulk crystal, in VASP (2 atoms): 27 s on 16 vCPUs (AMD EPYC).", "PBEsol bands with spin–orbit coupling of a wire, in VASP (20 atoms): 2,284 s on 32 vCPUs (AMD EPYC)."]}